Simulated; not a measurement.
{"material": "amorphous Si₅₇Mg₄₃ oxynitride with 27% N", "family": "silicate glasses and oxynitrides", "design": {"base": "Si", "second": "Mg", "second_percent": 43, "third": null, "third_percent": 0, "fourth": null, "fourth_percent": 0, "nitrogen": 27}, "nominal_atomic_percent": {"Mg": 18.04, "N": 15.67, "O": 42.37, "Si": 23.92}, "method": "One cell of this glass, which learned potentials quenched from the melt and DFT then relaxed. One cell's values scatter about the glass's. Springs kept the hot anions from pairing. So fast a quench leaves more disorder than a real glass has, and the composition may really crystallise or unmix. VASP then calculated the cells in r²SCAN+rVV10 at one k-point, without spin. A cell counts as relaxed if no force is over 0.15 eV/Å. A learned potential proposes how the ions follow a strain or a field, and directions in which it slides are pinned. That can leave one cell's modulus a fifth too high. The moduli are Voigt's averages, an upper bound. Neighbours are counted within 1.32 times the cation's usual distance to its three nearest anions, and their means are over the cations. The mean bond length averages each kind of bond's median. The formation energy is from the elements' crystals and molecules, whose runs had their own cutoff and k-meshes, with no correction. The electrons' responses are plain r²SCAN's. The spectrum is of independent electrons on a finer mesh, with the empty bands raised by HSE06's shift. Tauc's line is fitted where α is 30,000 to 200,000 per cm, and no gap is given where it ends well below the cells' lowest transitions. The index is at 633 nm, from ε∞ in a finite field, with that spectrum's dispersion.", "check_against_measurements": {"summary": "Against measurements on dense films and bulk glasses of oxides and oxynitrides, this method's mean error, and its root-mean-square error in a change, were: density 1% low and 5% (45 cases); Young's modulus 18% low and 21% (29 cases); index 1% high and 3% (34 cases); dielectric constant κ 3% low and 37% (76 cases); Tauc gap 13% low and 23% (31 cases, and 1 with no value). Over amorphous materials of all sorts, they were 1% high and 2% for 50 bond lengths, and 1% high and 13% for 53 coordination numbers. No formation energy or thermal conductivity was compared.", "properties": {"density": {"bar": "met", "least_change_taken_as_resolved": "12%"}, "Young's modulus": {"bar": "missed, with an error in a change of 21% (23% among films), against a bar of 11% and 64% for predicting no change", "least_change_taken_as_resolved": "26%"}, "refractive index": {"bar": "missed, with an error in a change of 4.1% among films, against a bar of 3.5% and 19% for predicting no change", "least_change_taken_as_resolved": "7%"}, "dielectric constant κ": {"bar": "missed, with an error in a change of 37% (45% among films), against a bar of 15% and 90% for predicting no change", "least_change_taken_as_resolved": "45%"}, "Tauc gap": {"bar": "missed, with an error in a change of 23%, against a bar of 9% and 39% for predicting no change", "least_change_taken_as_resolved": "26%"}, "mean bond length": {"bar": "missed, with an error in a change of 2.7% among films, against a bar of 2% and 22% for predicting no change", "least_change_taken_as_resolved": "4%"}, "mean coordination number": {"bar": "missed, with an error in a change of 13% (15% among films), against a bar of 10% and 69% for predicting no change", "least_change_taken_as_resolved": "17%"}}}, "atoms_in_the_cell": {"Mg": 18, "N": 16, "O": 42, "Si": 24}, "density_g_per_cm3": 2.767, "youngs_modulus_gpa": 128.297, "mean_coordination": 4.333, "mean_bond_length_angstrom": 1.864, "formation_energy_ev_per_atom": -2.433, "static_dielectric_constant": 6.954, "refractive_index": 1.689, "tauc_gap_ev": 5.497, "bulk_modulus_gpa": 87.26, "shear_modulus_gpa": 51.116, "electronic_dielectric_constant": 2.801, "hse06_gap_between_levels_at_gamma_ev": 4.818, "failures": [], "structure_from_the_learned_potential": {"cubic_cell_side_angstrom": 10.666, "positions_angstrom": {"Mg": [[0.414, 8.087, 10.002], [6.656, 8.334, 4.779], [8.896, 6.763, 8.176], [9.877, 0.28, 5.392], [8.715, 2.446, 0.012], [7.195, 0.045, 6.622], [5.591, 0.999, 1.046], [3.512, 4.93, 7.657], [2.901, 6.277, 2.741], [5.733, 6.371, 2.21], [3.216, 7.995, 9.455], [3.274, 0.803, 9.559], [0.63, 4.025, 1.538], [10.289, 3.292, 4.844], [0.567, 5.833, 6.694], [1.338, 9.115, 4.12], [8.396, 2.831, 7.675], [2.189, 2.134, 6.659]], "N": [[4.838, 8.6, 8.427], [4.685, 7.276, 5.719], [3.174, 9.771, 0.155], [9.292, 6.726, 6.132], [5.453, 9.915, 1.932], [8.52, 9.362, 1.7], [0.336, 9.128, 6.033], [6.648, 2.061, 6.331], [1.571, 0.48, 7.947], [7.059, 7.761, 2.817], [8.5, 3.976, 5.925], [10.096, 7.751, 3.713], [9.233, 0.451, 7.539], [9.075, 5.264, 3.588], [2.985, 9.054, 6.323], [10.246, 2.635, 8.872]], "O": [[1.801, 3.836, 7.772], [4.652, 5.579, 3.638], [0.555, 2.838, 3.119], [4.827, 3.13, 8.055], [7.34, 2.905, 9.256], [4.835, 2.925, 2.023], [6.542, 8.386, 0.03], [3.397, 5.884, 9.327], [1.191, 4.484, 10.306], [8.79, 1.719, 4.572], [0.374, 9.613, 0.736], [7.165, 2.144, 1.386], [5.765, 9.635, 5.965], [9.372, 4.038, 1.073], [0.968, 5.707, 2.446], [3.168, 4.865, 1.141], [3.85, 2.153, 5.829], [1.553, 8.479, 8.516], [9.015, 6.657, 1.366], [1.777, 7.059, 0.213], [2.586, 9.375, 2.508], [6.891, 6.119, 5.063], [6.681, 3.221, 3.872], [8.406, 9.288, 5.315], [0.573, 5.097, 4.941], [8.933, 0.218, 10.174], [7.073, 6.983, 8.519], [5.234, 3.919, 10.423], [4.997, 4.515, 6.096], [0.376, 0.154, 3.763], [7.237, 9.694, 8.459], [9.493, 8.557, 9.019], [6.963, 4.803, 1.848], [2.426, 6.294, 6.704], [1.672, 0.989, 1.663], [3.031, 2.436, 0.015], [2.238, 7.345, 4.257], [4.2, 7.473, 1.642], [5.276, 1.279, 9.818], [0.277, 1.973, 6.234], [10.379, 5.399, 8.411], [9.829, 1.178, 1.599]], "Si": [[0.54, 4.033, 8.817], [2.956, 7.416, 5.694], [1.904, 10.138, 1.194], [9.555, 10.392, 0.928], [1.548, 9.488, 7.24], [5.276, 5.799, 5.116], [0.024, 6.008, 3.711], [9.68, 8.238, 5.432], [5.749, 2.767, 9.371], [4.021, 9.082, 1.561], [8.783, 7.852, 2.526], [3.982, 3.476, 0.701], [0.428, 1.321, 2.68], [6.449, 3.257, 2.287], [8.619, 5.156, 1.938], [8.814, 10.004, 8.753], [6.8, 8.954, 1.562], [6.387, 8.314, 9.034], [5.135, 2.83, 6.434], [2.376, 5.634, 10.512], [7.64, 2.703, 5.103], [0.037, 1.342, 7.795], [4.661, 8.772, 6.767], [8.425, 5.511, 5.243]]}}, "structure_relaxed_by_dft": {"cubic_cell_side_angstrom": 10.641, "positions_angstrom": {"Mg": [[0.398, 8.049, 9.981], [6.619, 8.335, 4.741], [8.85, 6.733, 8.158], [9.859, 0.277, 5.383], [8.7, 2.44, 0.006], [7.192, 0.043, 6.585], [5.562, 0.988, 1.04], [3.515, 4.917, 7.657], [2.896, 6.264, 2.737], [5.706, 6.335, 2.165], [3.208, 7.985, 9.445], [3.271, 0.79, 9.524], [0.647, 3.992, 1.534], [10.271, 3.282, 4.842], [0.571, 5.831, 6.691], [1.356, 9.102, 4.124], [8.385, 2.839, 7.655], [2.183, 2.139, 6.641]], "N": [[4.81, 8.606, 8.402], [4.679, 7.267, 5.684], [3.178, 9.758, 0.166], [9.269, 6.708, 6.117], [5.439, 9.897, 1.97], [8.498, 9.343, 1.707], [0.332, 9.104, 6.022], [6.629, 2.052, 6.32], [1.572, 0.479, 7.935], [7.04, 7.72, 2.796], [8.488, 3.959, 5.905], [10.073, 7.729, 3.701], [9.216, 0.444, 7.519], [9.064, 5.251, 3.57], [2.972, 9.037, 6.296], [10.222, 2.625, 8.873]], "O": [[1.791, 3.835, 7.757], [4.641, 5.563, 3.614], [0.548, 2.834, 3.13], [4.804, 3.139, 8.032], [7.327, 2.907, 9.228], [4.822, 2.91, 2.026], [6.511, 8.403, 0.028], [3.412, 5.881, 9.322], [1.198, 4.482, 10.288], [8.766, 1.692, 4.567], [0.367, 9.593, 0.723], [7.151, 2.123, 1.366], [5.747, 9.627, 5.94], [9.367, 4.019, 1.059], [0.981, 5.675, 2.44], [3.173, 4.861, 1.15], [3.837, 2.145, 5.801], [1.547, 8.456, 8.503], [9.008, 6.641, 1.345], [1.778, 7.059, 0.225], [2.572, 9.355, 2.513], [6.883, 6.102, 5.041], [6.677, 3.211, 3.857], [8.376, 9.265, 5.29], [0.576, 5.083, 4.944], [8.898, 0.218, 10.15], [7.027, 6.956, 8.514], [5.222, 3.909, 10.405], [4.989, 4.506, 6.074], [0.377, 0.145, 3.761], [7.215, 9.667, 8.419], [9.459, 8.526, 8.996], [6.955, 4.785, 1.83], [2.433, 6.278, 6.7], [1.667, 0.997, 1.661], [3.016, 2.425, 0.013], [2.213, 7.315, 4.251], [4.184, 7.455, 1.634], [5.264, 1.271, 9.782], [0.274, 1.973, 6.227], [10.349, 5.396, 8.409], [9.802, 1.181, 1.6]], "Si": [[0.535, 4.024, 8.81], [2.952, 7.397, 5.679], [1.898, 10.12, 1.19], [9.524, 10.37, 0.929], [1.54, 9.465, 7.225], [5.27, 5.785, 5.088], [0.04, 5.993, 3.704], [9.653, 8.217, 5.414], [5.735, 2.764, 9.344], [4.015, 9.069, 1.573], [8.762, 7.826, 2.516], [3.968, 3.463, 0.707], [0.426, 1.317, 2.683], [6.444, 3.238, 2.272], [8.613, 5.139, 1.923], [8.787, 9.978, 8.729], [6.776, 8.938, 1.573], [6.352, 8.307, 9.012], [5.122, 2.823, 6.412], [2.379, 5.632, 10.5], [7.622, 2.686, 5.093], [0.038, 1.339, 7.792], [4.645, 8.766, 6.744], [8.414, 5.491, 5.222]]}}, "run_times": ["melt and quench on the learned potential PET-MAD-S 1.6 (with VASP's single points, to correct its pressure), 6 runs (100 to 105 atoms): 5,631 to 5,945 s each on 4 vCPUs (AMD EPYC).", "r²SCAN+rVV10 relaxation in VASP, 6 runs (100 to 105 atoms): 219 to 577 s each on 16 vCPUs (AMD EPYC).", "r²SCAN response to a field in VASP, 4 runs (100 to 105 atoms): 752 to 1,013 s each on 16 vCPUs (AMD EPYC).", "r²SCAN+rVV10 force constants in VASP, 4 runs (100 to 105 atoms): 408 to 471 s each on 16 vCPUs (AMD EPYC).", "r²SCAN+rVV10 elastic constants in VASP, 6 runs (100 to 105 atoms): 561 to 1,018 s each on 16 vCPUs (AMD EPYC, Intel Xeon).", "HSE06 levels in VASP, 4 runs (100 to 105 atoms): 78 to 95 s each on 16 vCPUs (AMD EPYC, Intel Xeon).", "r²SCAN optical spectrum in VASP, 4 runs (100 to 105 atoms): 375 to 536 s each on 16 vCPUs (AMD EPYC)."]}